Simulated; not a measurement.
{"formula": "Sr2Pt3AuAs4", "space_group": "P-4m2", "property": "Mössbauer parameters", "of": {"nucleus": "197Au"}, "method": {"name": "r²SCAN", "program": "dft", "known_error": "Those of linear gold(I) were 11 to 38% too small, and those of square-planar gold(III) up to 1.9 mm/s off, most of all where the measured one is near zero."}, "notes": ["Spin–orbit coupling is left out, which can move the gradients at and beside Pt and Au. In our tests it moved some heavy elements' by next to nothing, and Bi's in Bi₂Se₃ by over half."], "values": {"sites": {"Au": {"isomer_shift_mm_per_s": null, "quadrupole_splitting_mm_per_s": -0.3, "Vzz_1e21_V_per_m2": -2.87, "asymmetry": 0, "Vzz_axis": "along c"}}}, "structure": {"cell": {"a": 4.495, "c": 10.112}, "sites": [["Sr", "2g", 0, 0.5, 0.2512], ["Pt", "1a", 0, 0, 0], ["Pt", "2g", 0, 0.5, 0.6148], ["Au", "1b", 0.5, 0.5, 0], ["As", "1c", 0.5, 0.5, 0.5], ["As", "1d", 0, 0, 0.5], ["As", "2g", 0, 0.5, 0.8605]], "relaxed_in": "r²SCAN", "starting_structure": "a calculated one from the Alexandria database"}, "ground_state": {"method": "r²SCAN", "program": "dft", "energy_above_hull_meV_per_atom": 107, "magnetic_order": "none"}, "notes_on_the_results": {"notes": ["The parameters are for atoms at rest. Velocities are for the γ ray of 77.3 keV. The splitting has the sign of eQVzz, for the ground level's tabulated quadrupole moment Q of +547 mb (Stone, IAEA, INDC(NDS)-0833, 2021).", "At Au the isomer shift comes out as +0.74 mm/s.", "By Löwdin's projections in the DFT code, Au's d orbitals hold 9.64 electrons, and dxy + dx²−y² − (dxz + dyz)/2 − dz² is +0.02, with z along the axis of Vzz. These counts move charge from anions to cations, so they compare only between sites with like neighbours, and to about 0.03 electron. A positive imbalance makes Vzz more positive, but uneven p orbitals, which aren't counted, often outweigh it.", "The isomer shift is against a source in Pt, from the density at the nucleus by a straight line that is fitted to the measured shifts of 12 sites. It misses those by nearly a fifth of their range, so the shift isn't given as a value."]}, "run_times": {"this_property": ["r²SCAN single point with electric field gradients (10 atoms, 1,960 k-points): 94 s on 4 vCPUs (Intel Xeon).", "r²SCAN single point with electric field gradients on a coarser k-mesh as a check (10 atoms, 968 k-points): 2.1 min on 4 vCPUs (Intel Xeon).", "r²SCAN single point (10 atoms, 432 k-points): 87 s on 4 vCPUs (Intel Xeon).", "Together these used 21 vCPU-minutes."]}}